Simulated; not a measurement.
{"series": "Knocking Si, kicked with any ligands of its own, off Si(100)-(2×1), with one H on each dimer atom, along the normal, after a modification (added HF)", "what_changes": "the coverage, and with it the site", "about": "These values are gathered from the members' own records, and the series may have further members that aren't given here. A pair of members is compared in the methods that have both. The methods disagree on it if two put it in opposite orders, each by more than any stated margin, and it's otherwise too close to tell if one is within that margin. Signs are counted likewise. A percentage is null where the mean size is within the margin. Agreement between methods doesn't show that they're right.", "quantities": [{"quantity": "the least kick that takes it off, in eV", "methods_and_checks": ["Molecular dynamics in r²SCAN in VASP, on few k-points, with each threshold found to within 3%. Where surfaces are compared, each has one site, chosen for its few bonds to the host, and beside a foreign atom if any is. It needn't be the easiest site. A group's atoms all get the same velocity, and the threshold for a recoil of just one of them could be quite different. A sample was searched again in other functionals. Three thresholds in r²SCAN were checked against electron-beam damage. A threshold's largest part is the energy to free an atom, which was checked by 24 elements' cohesive energies, without zero-point or spin–orbit terms. In r²SCAN those are a mean of 0.36 eV (6%) off, and the differences between elements 0.51 eV (25%), of which 94% have the right sign. The three thresholds meet the marks that were set beforehand, but those differences miss theirs, of 20%, so a comparison between elemental solids is rough."], "members": [{"member": "none: SiH from atom 48, with 3 bonds to Si", "r²SCAN": 9.39}, {"member": "1 in the cell, or 0.8 per nm²: SiHF from atom 69, with 2 bonds to Si", "r²SCAN": 5.97}, {"member": "2 in the cell, or 1.7 per nm²: SiF₂ from atom 68, with 2 bonds to Si", "r²SCAN": 5.71}, {"member": "3 in the cell, or 2.5 per nm²: SiF₃ from atom 68, with 1 bond to Si", "r²SCAN": 3.98}, {"member": "4 in the cell, or 3.4 per nm²: SiF₃ from atom 69, with 1 bond to Si", "r²SCAN": 4.65}, {"member": "6 in the cell, or 5.1 per nm²: SiF₃ from atom 86, with 1 bond to Si", "r²SCAN": 5.25, "PBEsol": 5.18, "RPBE": 4.18}]}, {"quantity": "the frozen removal energy, in eV", "methods_and_checks": ["In VASP, on few k-points. The energy to take the kicked atoms far away with every atom frozen, theirs and the slab's, as single points on the r²SCAN structure. The slab and the free atoms are each neutral, and each the lowest that a few starting spins led to. The other methods start from r²SCAN's electronic states, and only rVV10 has long-range dispersion. Nothing relaxes, so it's more than a desorption energy. It can't be measured."], "members": [{"member": "none: SiH from atom 48, with 3 bonds to Si", "r²SCAN": 7.1, "r²SCAN+rVV10": 7.25, "PBEsol": 7.16, "RPBE": 6.42, "HSE06": 7.18}, {"member": "1 in the cell, or 0.8 per nm²: SiHF from atom 69, with 2 bonds to Si", "r²SCAN": 4.46, "r²SCAN+rVV10": 4.67, "PBEsol": 4.39, "RPBE": 3.7, "HSE06": 4.41}, {"member": "2 in the cell, or 1.7 per nm²: SiF₂ from atom 68, with 2 bonds to Si", "r²SCAN": 3.65, "r²SCAN+rVV10": 3.88, "PBEsol": 3.5, "RPBE": 2.83, "HSE06": 3.57}, {"member": "3 in the cell, or 2.5 per nm²: SiF₃ from atom 68, with 1 bond to Si", "r²SCAN": 2.85, "r²SCAN+rVV10": 3.12, "PBEsol": 2.94, "RPBE": 2.19, "HSE06": 2.75}, {"member": "4 in the cell, or 3.4 per nm²: SiF₃ from atom 69, with 1 bond to Si", "r²SCAN": 3.2, "r²SCAN+rVV10": 3.37, "PBEsol": 3.27, "RPBE": 2.79, "HSE06": 3.18}, {"member": "6 in the cell, or 5.1 per nm²: SiF₃ from atom 86, with 1 bond to Si", "r²SCAN": 3.24, "r²SCAN+rVV10": 3.45, "PBEsol": 3.32, "RPBE": 2.82, "HSE06": 3.21}], "agreement": {"margin": 0.1, "all methods": {"on_each_member's_sign": {"agree": 6, "disagree": 0}, "on_each_pair's_order": {"agree": 12, "disagree": 0, "too_close_to_tell": 3}}, "r²SCAN+rVV10 against r²SCAN": {"on_each_member's_sign": {"agree": 6, "disagree": 0}, "on_each_pair's_order": {"agree": 14, "disagree": 0, "too_close_to_tell": 1}, "mean_difference": 0.207, "mean_absolute_difference_as_percent_of_the_mean_size": 5.1, "mean_absolute_difference_in_changes_between_members_as_percent_of_their_mean_size": 3.1}, "PBEsol against r²SCAN": {"on_each_member's_sign": {"agree": 6, "disagree": 0}, "on_each_pair's_order": {"agree": 14, "disagree": 0, "too_close_to_tell": 1}, "mean_difference": 0.0133, "mean_absolute_difference_as_percent_of_the_mean_size": 2.1, "mean_absolute_difference_in_changes_between_members_as_percent_of_their_mean_size": 6.5}, "RPBE against r²SCAN": {"on_each_member's_sign": {"agree": 6, "disagree": 0}, "on_each_pair's_order": {"agree": 12, "disagree": 0, "too_close_to_tell": 3}, "mean_difference": -0.625, "mean_absolute_difference_as_percent_of_the_mean_size": 15.3, "mean_absolute_difference_in_changes_between_members_as_percent_of_their_mean_size": 12.1}, "HSE06 against r²SCAN": {"on_each_member's_sign": {"agree": 6, "disagree": 0}, "on_each_pair's_order": {"agree": 14, "disagree": 0, "too_close_to_tell": 1}, "mean_difference": -0.0333, "mean_absolute_difference_as_percent_of_the_mean_size": 1.5, "mean_absolute_difference_in_changes_between_members_as_percent_of_their_mean_size": 4.3}}}]}